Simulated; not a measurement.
{"step": "CHNH* → CH* + NH*", "face": "HfSi(210)", "about": "Part of a network of reactions for the thermal atomic layer deposition of HfSi on itself. The slab was cut from the crystal at rev-vdW-DF2's lattice (a = 6.878, b = 3.778, c = 5.234 Å), and is 6.0 Å thick, with its lowest 42% of atoms held and Si outermost. In rev-vdW-DF2 it had the lowest surface energy of 39 endings of 9 low-index faces that aren't polar, each in its smallest cell, at chemical potentials midway between those of the film's equilibria with its two neighbouring solids. In rev-vdW-DF2's tests of this slab with Cl, CO and an adatom, a finer k-mesh than the energies' moved an energy of adsorption by up to 0.004 eV (0.2%), a wider cell (where the site was the same) by 0.009 eV (0.5%), and more held layers by 0.07 eV (4.1%), where the percentages are of those energies' mean size.", "method": "Plane-wave PAW DFT in our DFT code. rev-vdW-DF2 made the structures and vibrations, from starts that learned potentials proposed, and r²SCAN+rVV10, optB88-vdW and RPBE are single points on those structures. optB88-vdW is close kin to rev-vdW-DF2, so their agreement shows little, and RPBE has no dispersion, so it binds large fragments too weakly. A star marks what is adsorbed. Each fragment is alone in its cell on a clean face, where a film that grows is crowded and rough. Energies are electronic, with no zero-point energy unless they say so. The slab is Hf24Si24, with its lowest 20 atoms held, in a cell of 1.07 nm² by 22.5 Å, with a dipole correction. Its k-mesh is 2×2 shifted for structures and 3×3 for energies, which are extrapolated from a Gaussian smearing of 0.2 eV. Each energy had a search for lower electronic states. rev-vdW-DF2's also tested for a magnet, and the other methods have spin only where it found one. Wavenumbers are with the slab held still, so by the reduced mass the stretch of a bond to one of its atoms is too low, by up to about half where that atom is much the lighter. Reactants and products are each at their lowest found, and apart, from runs that aren't among those timed here. Atoms count as bonded within 1.22 times the sum of their covalent radii plus 0.1 Å, and hollows of different stacking aren't told apart.", "search": "The learned potential PET-MAD began 18 scans and 40 guesses with the bonds half made, and refined the lowest, which it also tried at 24 other places. Another learned potential climbed from 32 copies of the lowest tops. DFT tried 3 of the lowest paths, and a lower one may exist. Moves between sites and conformers are taken to be faster than the step. One calculator jumped between all these structures, which is the likely cause of any warning on its trajectory's energy.", "known_errors": ["Against 15 barriers of small molecules on Ru, Rh, Ir and NiAl, derived from measurements (three are those of functionals that match molecular beams, one of them RPBE), the mean absolute error was 0.41 eV (46% of the mean size) in rev-vdW-DF2, 0.50 (55%) in r²SCAN+rVV10, 0.35 (39%) in optB88-vdW and 0.16 (18%) in RPBE. On average rev-vdW-DF2 put the 7 from the gas 0.56 eV (77%) too low, the 5 splittings on the surface 0.29 eV (31%) too low and the 3 recombinations 0.28 eV (22%) too high. In rev-vdW-DF2, 29 differences between them of over 0.2 eV (0.87 on average) were 58% off, and 86% had the right sign. So rev-vdW-DF2 missed our pass mark (0.2 eV and 25%, with differences under 50% off and 85% right in sign). RPBE met it. Trends between faces are barely tested. No measured case had a halogen, a precursor or a large ligand, or was on Mo or a silicide.", "A random 162 steps were searched again on PET-MAD alone, about three times as hard and from another seed. In rev-vdW-DF2 its top was over 0.1 eV lower (about 14% of a typical barrier) in 24, and that much higher in 11. Only 10 of the lower ones were converged saddles that lead to the products, and those were at most 0.5 eV lower.", "As a test of the program alone, VASP made r²SCAN+rVV10 single points on the same structures for 1099 steps of smaller fragments without spin. Its barriers differed from our DFT code's by a mean 0.004 eV (0.6% of their mean size), and by at most 0.03."], "outcome": "The top is a saddle that was converged on DFT's forces, with a negative curvature along its mode. DFT relaxations from its two sides gave the structures before and after it. Those could stop at 0.05 eV/Å, so either may be a shelf and no true minimum.", "top_above_the_reactants_eV": {"rev-vdW-DF2": 1.01, "r²SCAN+rVV10": 1.05, "optB88-vdW": 1.01, "RPBE": 1.11, "range": "0.10 eV, 10% of their mean size (0.04 eV without RPBE)"}, "reaction_energy_eV": {"rev-vdW-DF2": -1.01, "r²SCAN+rVV10": -1.15, "optB88-vdW": -1.05, "RPBE": -0.93, "range": "0.22 eV, 21% of their mean size (0.14 eV without RPBE)", "signs": "agree"}, "rates": {"about": "By transition-state theory, at kT/h over the highest in free energy of the top and the two sides, with no tunnelling, diffusion or count of equivalent paths. Where two fragments meet, a constant is per site, and is to be multiplied by both coverages. The adsorbate's atoms vibrate harmonically on a rigid slab, with imaginary modes and those under 50 cm⁻¹ raised to that, which understates the entropy of what is loosely bound.", "°C": [200, 300, 400], "forward": {"rev-vdW-DF2_zero_point_change_to_the_top_eV": -0.11, "rev-vdW-DF2_prefactor_over_the_top_at_300_°C_per_s": "1.4e+13", "log10_rate_constant_per_s": {"rev-vdW-DF2": [3.5, 5.3, 6.5], "r²SCAN+rVV10": [3.1, 4.9, 6.2], "optB88-vdW": [3.5, 5.3, 6.5], "RPBE": [2.5, 4.4, 5.8], "range": [1.0, 0.9, 0.7], "range_without_RPBE": [0.4, 0.4, 0.3]}}, "backward": {"rev-vdW-DF2_zero_point_change_to_the_top_eV": -0.02, "rev-vdW-DF2_prefactor_over_the_top_at_300_°C_per_s": "1.1e+13", "log10_rate_constant_per_s": {"rev-vdW-DF2": [-8.3, -4.6, -1.9], "r²SCAN+rVV10": [-10.2, -6.1, -3.2], "optB88-vdW": [-8.8, -4.9, -2.2], "RPBE": [-8.5, -4.7, -2.0], "range": [1.9, 1.5, 1.3], "range_without_RPBE": [1.9, 1.5, 1.3]}}}, "in_rev-vdW-DF2": {"apart": {"CHNH*": "C to 1 Hf and 1 Si; N to 2 Hf", "CH*": "C to 2 Hf and 1 Si", "NH*": "N to 2 Hf and 1 Si"}, "along_the_path": {"before": {"eV_against_the_top_on_the_structures_mesh": -0.69, "parting_C1–N3_Å": 1.47, "bonded": "C to 2 Hf and 1 Si; N to 2 Hf"}, "top": {"eV_against_the_top_on_the_structures_mesh": 0.0, "parting_C1–N3_Å": 1.99, "bonded": "C to 2 Hf and 1 Si; N to 2 Hf and 1 Si"}, "after": {"eV_against_the_top_on_the_structures_mesh": -0.72, "parting_C1–N3_Å": 2.62, "bonded": "C to 2 Hf and 1 Si; N to 2 Hf and 1 Si"}}, "at_the_top": {"bonds_to_the_slab_Å": {"C1–Si(s)": [1.86], "C1–Hf(s)": [2.23, 2.54], "N3–Hf(s)": [2.12, 2.22], "N3–Si(s)": [2.19]}, "own_bonds_Å": {"C1–H2": 1.1, "N3–H4": 1.03}, "bader_charge_e": -2.05, "bader_charges_e": {"C1": -1.22, "H2": 0.06, "N3": -1.27, "H4": 0.38}, "work_function_eV": {"clean": 4.4, "with_it": 4.07}, "d_band_centre_of_the_bonded_atoms_when_clean_eV": 1.4, "largest_move_of_a_slab_atom_Å": 0.42, "wavenumbers_cm-1": "561i 195 290 389 474 563 580 716 823 882 3028 3372", "structure_Å": "C1 0.00 0.00 1.03; H2 0.05 -0.13 2.12; N3 -1.71 -0.98 0.81; H4 -1.81 -1.31 1.78; Hf(s) -0.47 -1.77 -0.72; Hf(s) 1.56 0.65 -0.42; Si(s) -1.24 1.03 0.12; Hf(s) -3.46 -0.45 -0.44"}}, "run_times": ["a search for a fragment's poses with the learned potential PET-MAD (52 atoms): 157 s on 16 vCPUs (Intel Xeon).", "a search for a step's saddles with the learned potential PET-MAD (52 atoms): 303 s on 16 vCPUs (Intel Xeon).", "rev-vdW-DF2 search for a saddle and its ends in our DFT code, with the learned potential PET-MAD choosing the steps (52 atoms): 443 s on 16 vCPUs (AMD EPYC).", "rev-vdW-DF2 relaxation of a slab in our DFT code (48 atoms): 69 s on 16 vCPUs (Intel Xeon).", "rev-vdW-DF2 single point on a slab in our DFT code, with a search for lower electronic states, 3 runs (48 to 52 atoms): 25 to 248 s each on 16 vCPUs (AMD EPYC, Intel Xeon).", "r²SCAN+rVV10 single point on a slab in our DFT code, with a search for lower electronic states, 2 runs (48 to 52 atoms): 90 to 219 s each on 16 vCPUs (AMD EPYC, Intel Xeon).", "optB88-vdW single point on a slab in our DFT code, with a search for lower electronic states, 2 runs (48 to 52 atoms): 41 to 50 s each on 16 vCPUs (AMD EPYC).", "RPBE single point on a slab in our DFT code, with a search for lower electronic states, 2 runs (48 to 52 atoms): 24 to 66 s each on 16 vCPUs (AMD EPYC, Intel Xeon).", "searches for saddles and their ends with a learned potential, and not DFT (52 atoms): 13 s on one shared H100.", "rev-vdW-DF2 force constants of an adsorbate by finite differences in our DFT code (52 atoms): 422 s on 16 vCPUs (Intel Xeon)."]}